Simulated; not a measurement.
{"formula": "Ti3Ni2Cu3", "space_group": "P-62m", "property": "plasma frequency and Fermi velocity", "method": {"name": "r²SCAN", "program": "The DFT code and BoltzTraP2 26.3.1", "known_error": "In our tests on 28 metals, its plasma frequencies missed the measured ones by 13% in the median and were mostly too high, most of all in the magnets Fe and FeSn, at 1.7 and 2.6 times the measured."}, "notes": ["BoltzTraP2 interpolated the bands from 168 irreducible k-points. The sums over the Fermi surface are at 300 K, without spin–orbit coupling. The plasma frequency is Drude's, unscreened. All electrons are taken to have one mean free path λ, which isn't calculated. Correlations that make electrons heavier are left out."], "values": {"plasma_frequency_eV": 2.91, "rms_fermi_velocity_1e5_m_per_s": 2.89, "resistivity_times_mean_free_path_1e-16_ohm_m2": 19.4, "lowest_plasma_frequency_eV": 1.77, "highest_plasma_frequency_eV": 4.38, "resistivity_times_mean_free_path_along_best_axis_1e-16_ohm_m2": 10.6, "resistivity_times_mean_free_path_along_worst_axis_1e-16_ohm_m2": 32.8}, "structure": {"cell": {"a": 6.454, "c": 2.981}, "sites": [["Ti", "3f", 0.4122, 0, 0], ["Ni", "2d", "1/3", "2/3", 0.5], ["Cu", "3g", 0.7695, 0, 0.5]], "relaxed_in": "r²SCAN", "starting_structure": "a calculated one from the Alexandria database"}, "ground_state": {"method": "r²SCAN", "program": "dft", "energy_above_hull_meV_per_atom": 60, "magnetic_order": "none"}, "notes_on_the_results": {"notes": ["The plasma frequency is 1.77 eV in the ab plane and 4.38 along c, with a root mean square of 2.91. On their own k-mesh, these sums have 0.52 states per eV and atom at the Fermi level.", "The resistivity times λ is 32.8 × 10⁻¹⁶ Ω m² in the ab plane and 10.6 along c, with a harmonic mean of 19.4."]}, "run_times": {"this_property": ["r²SCAN single point with band energies, 2 runs (8 atoms, 468 k-points): 14 s (bands at 72 k-points) and 38 s (bands at 168 k-points) on 4 vCPUs (AMD EPYC).", "r²SCAN single point with band energies (8 atoms, 468 k-points, bands at 320 k-points): 16 s on 16 vCPUs (AMD EPYC).", "BoltzTraP2, band interpolation and Boltzmann transport, 2 runs (8 atoms, 7 bands): 4 s (72 irreducible k-points) and 6 s (168 irreducible k-points) on 4 vCPUs (AMD EPYC).", "Together these used 8.4 vCPU-minutes."]}}